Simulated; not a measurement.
{"material": "LaOs₂ on c-BN(110)", "family": "contacts to nitride semiconductors", "design": {"semiconductor": "c-BN", "face": "(110)", "contact": "LaOs2"}, "name": "LaOs₂ on c-BN(110)", "semiconductor": "c-BN", "semiconductor_face": "(110)", "contact": "LaOs2", "contact_structure": "relaxed from COD 1537874", "contact_space_group": "Fd-3m", "spin": "none, so any magnetic order is left out", "terminating_element": null, "segregated_element": null, "method": "Periodic cells of alternating semiconductor and contact, each with two interfaces and its own orientation of the contact, which takes the strain. The learned potential PET-MAD chose each cell's endings and arrangement. Our DFT code then relaxed all but the semiconductor's middle in r²SCAN (PAW, 480 eV). A barrier joins r²SCAN's Fermi level to the bulk's HSE06 band edges through the electrostatic potential in that middle, with spin–orbit coupling in the valence edge. It and the interface energy are means of the cell's two interfaces. The interface energy is against the bulk semiconductor and the strained contact, whose strain energy is the learned potential's, at the chemical potentials given, which are in the middle of any range that is left free, and against the pure element for any added atoms. That with no reservoir has each cell at the potentials that favour it least, of those that the two crystals allow. A relaxation has settled once its forces are under 0.12 eV/Å and the next step promises under 0.03 eV, or once they are under 0.35 eV/Å and two steps have gained under 0.03 eV.", "check_against_measurements": {"summary": "This method failed its comparison with measurements on such contacts. Against published electron barriers of 13 contacts on GaN and AlN, it was 1.16 eV off (root mean square), though studies of n-type and p-type layers differ by more than that among themselves. Within one study, the difference between two contacts was 1.00 eV off, which is worse than the 0.42 eV of predicting none. AlGaN₂, BN, most compounds and interface energies are unchecked. That comparison came before the search was made to favour stoichiometric faces, and a rerun of most of its cases was still worse than predicting none. The calculated gaps of GaN and AlN are 3.15 and 5.61 eV, against a measured 3.43 (Liu et al., MRS Proceedings) and 6.02 (Physical Review B 82, 075208, 2010). So these values are this method's, and aren't known to be a real contact's.", "properties": {}}, "notes": ["every interface is clean and at 0 K; the search lets the outer 3 to 4 Å of each crystal mix, which for a reactive metal can take up most or all of the contact, as that may be only 11 Å thick", "the search is short and can miss the lowest arrangement, and the barriers have no image lowering or band bending", "the k-mesh is shifted to leave out the zone's centre, so states at a band's very edge aren't sampled; a negative barrier means that the Fermi level lies in the band, and its size is rough", "VASP supplied the band edges' small steps from the k-mesh to the true extrema, and the spin–orbit shift", "in choosing the cells, any more or less N than a stoichiometric face has was priced at whichever end of the semiconductor's range of chemical potentials favours it least"], "caution": "Some of these results are doubtful; see the notes after them.", "electron_barrier_eV": 2.08, "hole_barrier_eV": 3.7, "hse06_band_gap_eV": 5.78, "interface_energy_J_per_m2": 2.94, "interface_energy_with_no_reservoir_J_per_m2": 2.96, "values_are": "means over the cells", "cells_without_a_result": 0, "barrier_standard_error_eV": 0.2, "barrier_standard_error_is": "from these cells' scatter", "chemical_potentials_against_the_elements_eV": {"B": -1.32, "N": -1.32, "La": -0.05, "Os": -0.02}, "cells": [{"contact_face": "(100)", "contact_strains_percent": [-0.8, -6.4], "area_angstrom2": 55.4, "formula": "B84La17N84Os26", "electron_barrier_eV": 1.89, "hole_barrier_eV": 3.89, "interface_energy_J_per_m2": 2.96, "rough_electron_barriers_at_the_semiconductors_upper_and_lower_faces_from_the_field_in_its_middle_eV": [2.1, 1.68], "k_mesh": [6, 4, 1], "largest_force_eV_per_angstrom": 0.294, "relaxation_settled": false, "thickest_mixed_layer_angstrom": 0.0, "contact_atoms": 43, "contact_atoms_over_3.6_angstrom_from_the_semiconductors": 36, "structure_from_the_learned_potential": {"lattice_angstrom": [[5.11, 0.0, 0.0], [0.0, 10.84, 0.0], [-1.567, -2.469, 35.611]], "species": ["Os", "Os", "Os", "Os", "La", "La", "Os", "Os", "Os", "Os", "La", "La", "La", "La", "N", "N", "N", "N", "N", "N", "B", "B", "B", "B", "B", "B", "N", "N", "N", "N", "N", "N", "B", "B", "B", "B", "B", "B", "N", "N", "N", "N", "N", "N", "B", "B", "B", "B", "B", "B", "N", "N", "N", "N", "N", "N", "B", "B", "B", "B", "B", "B", "N", "N", "N", "N", "N", "N", "B", "B", "B", "B", "B", "B", "N", "N", "N", "N", "N", "N", "B", "B", "B", "B", "B", "B", "N", "N", "N", "N", "N", "N", "B", "B", "B", "B", "B", "B", "N", "N", "N", "N", "N", "N", "B", "B", "B", "B", "B", "B", "N", "N", "N", "N", "N", "N", "B", "B", "B", "B", "B", "B", "N", "N", "N", "N", "N", "N", "B", "B", "B", "B", "B", "B", "B", "B", "N", "B", "N", "N", "N", "B", "B", "B", "N", "N", "B", "B", "B", "B", "N", "N", "N", "B", "N", "N", "N", "B", "B", "B", "B", "N", "N", "N", "N", "B", "B", "B", "N", "N", "B", "B", "B", "B", "N", "B", "B", "N", "N", "N", "N", "N", "La", "Os", "Os", "La", "La", "Os", "Os", "Os", "Os", "La", "La", "Os", "Os", "Os", "Os", "La", "La", "Os", "Os", "Os", "Os", "La", "La", "Os", "Os", "Os", "Os", "La", "La"], "cartesian_positions_angstrom": [[2.646, 0.983, -15.153], [2.702, 6.344, -15.138], [2.674, 9.141, -15.155], [2.684, 3.722, -15.14], [5.268, 5.025, -14.128], [5.215, -0.336, -14.113], [1.638, 7.684, -13.223], [1.493, 2.43, -13.204], [4.234, 7.632, -13.212], [4.112, 2.475, -13.087], [2.689, -0.3, -12.243], [2.724, 5.013, -11.786], [5.031, 8.298, -10.767], [5.165, 1.916, -10.579], [1.287, 4.387, -8.346], [1.278, 8.014, -8.339], [3.851, 8.009, -8.333], [3.828, 4.4, -8.36], [3.847, 0.818, -8.331], [1.283, 0.811, -8.322], [5.117, 0.124, -8.05], [2.568, 0.144, -8.082], [2.562, 7.357, -8.08], [2.563, 3.741, -8.066], [-0.002, 3.752, -8.073], [5.123, 7.344, -8.024], [2.566, 9.882, -7.077], [5.119, 9.866, -7.051], [2.556, 6.266, -7.072], [5.114, 6.251, -7.049], [0.009, 2.657, -7.053], [2.569, 2.654, -7.045], [1.291, 9.002, -7.022], [1.283, 5.383, -7.028], [3.838, 8.999, -7.018], [3.833, 5.386, -7.03], [3.844, 1.781, -7.0], [1.288, 1.788, -7.005], [3.838, 8.108, -5.749], [1.285, 8.109, -5.756], [3.836, 4.497, -5.759], [1.287, 0.884, -5.757], [3.838, 0.879, -5.751], [1.283, 4.495, -5.757], [5.116, -0.008, -5.703], [2.564, -0.012, -5.708], [2.561, 7.218, -5.705], [2.561, 3.608, -5.706], [5.117, 7.221, -5.702], [5.114, 3.611, -5.71], [2.562, 9.926, -4.476], [2.559, 6.315, -4.475], [5.114, 9.92, -4.477], [2.561, 2.707, -4.475], [5.111, 6.313, -4.479], [0.001, 2.708, -4.479], [3.833, 5.413, -4.456], [3.835, 9.028, -4.451], [3.836, 1.807, -4.456], [1.282, 1.81, -4.453], [1.288, 9.027, -4.453], [1.284, 5.415, -4.456], [3.832, 4.517, -3.194], [3.832, 8.13, -3.194], [3.832, 0.903, -3.194], [1.278, 4.517, -3.194], [1.278, 8.13, -3.194], [1.278, 0.903, -3.194], [0.0, 7.227, -3.194], [0.0, 0.0, -3.194], [0.0, 3.613, -3.194], [2.555, 7.227, -3.194], [2.555, 0.0, -3.194], [2.555, 3.613, -3.194], [0.0, 6.323, -1.916], [0.0, 9.936, -1.916], [0.0, 2.71, -1.916], [2.555, 6.323, -1.916], [2.555, 9.936, -1.916], [2.555, 2.71, -1.916], [1.278, 9.033, -1.916], [1.278, 1.807, -1.916], [1.278, 5.42, -1.916], [3.832, 9.033, -1.916], [3.832, 1.807, -1.916], [3.832, 5.42, -1.916], [1.278, 8.13, -0.639], [1.278, 0.903, -0.639], [1.278, 4.517, -0.639], [3.832, 8.13, -0.639], [3.832, 0.903, -0.639], [3.832, 4.517, -0.639], [2.555, 0.0, -0.639], [2.555, 3.613, -0.639], [2.555, 7.227, -0.639], [5.11, 0.0, -0.639], [5.11, 3.613, -0.639], [5.11, 7.227, -0.639], [2.555, 9.936, 0.639], [2.555, 2.71, 0.639], [2.555, 6.323, 0.639], [0.0, 9.936, 0.639], [0.0, 2.71, 0.639], [0.0, 6.323, 0.639], [3.832, 1.807, 0.639], [3.832, 5.42, 0.639], [3.832, 9.033, 0.639], [1.278, 1.807, 0.639], [1.278, 5.42, 0.639], [1.278, 9.033, 0.639], [3.832, 0.903, 1.916], [3.832, 4.517, 1.916], [3.832, 8.13, 1.916], [1.278, 0.903, 1.916], [1.278, 4.517, 1.916], [1.278, 8.13, 1.916], [0.0, 3.613, 1.916], [0.0, 7.227, 1.916], [0.0, 0.0, 1.916], [2.555, 3.613, 1.916], [2.555, 7.227, 1.916], [2.555, 0.0, 1.916], [0.0, 2.71, 3.194], [0.0, 6.323, 3.194], [0.0, 9.936, 3.194], [2.555, 2.71, 3.194], [2.555, 6.323, 3.194], [2.555, 9.936, 3.194], [1.278, 5.42, 3.194], [1.278, 9.033, 3.194], [1.278, 1.807, 3.194], [3.832, 5.42, 3.194], [3.832, 9.033, 3.194], [3.832, 1.807, 3.194], [5.11, 7.218, 4.446], [2.552, 7.225, 4.444], [3.833, 8.12, 4.468], [2.549, 3.599, 4.46], [1.273, 4.506, 4.469], [1.272, 8.126, 4.471], [3.828, 4.502, 4.471], [5.11, 0.005, 4.461], [2.552, -0.002, 4.467], [5.109, 3.6, 4.464], [1.277, 0.897, 4.482], [3.828, 0.894, 4.488], [1.266, 5.413, 5.695], [3.832, 5.415, 5.692], [3.829, 9.04, 5.699], [1.273, 9.041, 5.707], [5.102, 6.314, 5.735], [2.548, 6.306, 5.731], [2.552, 2.696, 5.751], [1.275, 1.795, 5.747], [2.552, 9.922, 5.766], [5.104, 9.929, 5.76], [5.106, 2.692, 5.764], [3.829, 1.796, 5.754], [5.109, 7.192, 6.978], [2.554, 7.195, 6.97], [2.56, 3.618, 7.01], [1.272, 4.487, 7.026], [3.837, 4.498, 7.024], [1.278, 8.061, 7.031], [3.83, 8.055, 7.035], [5.108, 3.593, 7.036], [5.106, -0.003, 7.045], [2.561, -0.007, 7.048], [3.833, 0.854, 7.091], [1.278, 0.852, 7.11], [1.278, 9.155, 8.055], [3.828, 5.56, 8.048], [1.272, 5.533, 8.054], [3.83, 9.125, 8.066], [2.566, 2.702, 8.194], [1.302, 1.92, 8.242], [3.818, 1.885, 8.276], [0.007, 2.681, 8.277], [5.096, 9.804, 8.322], [2.567, 9.792, 8.334], [5.11, 6.215, 8.338], [2.542, 6.219, 8.344], [1.164, 7.803, 10.209], [2.637, 2.23, 10.248], [0.051, 2.67, 10.433], [3.79, 10.632, 10.699], [3.581, 5.2, 11.083], [1.233, 1.158, 12.139], [1.03, 3.918, 12.309], [1.161, 6.626, 12.4], [1.179, 9.508, 12.523], [3.658, 2.458, 13.288], [3.721, 7.985, 13.322], [5.002, 5.162, 14.224], [4.977, 10.698, 14.348], [2.511, 5.264, 14.408], [2.497, 10.666, 14.403], [1.094, 7.964, 15.414], [1.126, 2.532, 15.338], [3.617, 6.644, 16.386], [3.697, 1.245, 16.423], [3.665, 3.911, 16.359], [3.676, 9.335, 16.378], [1.075, 5.257, 17.391], [1.126, 10.698, 17.398], [2.48, 2.593, 18.378], [2.486, 7.96, 18.364], [5.02, 2.55, 18.481], [5.019, 8.006, 18.522], [3.673, 5.282, 19.421], [3.652, 10.71, 19.415]]}, "structure_relaxed_in_r2scan": {"lattice_angstrom": [[5.11, 0.0, 0.0], [0.0, 10.84, 0.0], [-1.554, -2.906, 35.717]], "species": ["Os", "Os", "Os", "Os", "La", "La", "Os", "Os", "Os", "Os", "La", "La", "La", "La", "N", "N", "N", "N", "N", "N", "B", "B", "B", "B", "B", "B", "N", "N", "N", "N", "N", "N", "B", "B", "B", "B", "B", "B", "N", "N", "N", "N", "N", "N", "B", "B", "B", "B", "B", "B", "N", "N", "N", "N", "N", "N", "B", "B", "B", "B", "B", "B", "N", "N", "N", "N", "N", "N", "B", "B", "B", "B", "B", "B", "N", "N", "N", "N", "N", "N", "B", "B", "B", "B", "B", "B", "N", "N", "N", "N", "N", "N", "B", "B", "B", "B", "B", "B", "N", "N", "N", "N", "N", "N", "B", "B", "B", "B", "B", "B", "N", "N", "N", "N", "N", "N", "B", "B", "B", "B", "B", "B", "N", "N", "N", "N", "N", "N", "B", "B", "B", "B", "B", "B", "B", "B", "N", "B", "N", "N", "N", "B", "B", "B", "N", "N", "B", "B", "B", "B", "N", "N", "N", "B", "N", "N", "N", "B", "B", "B", "B", "N", "N", "N", "N", "B", "B", "B", "N", "N", "B", "B", "B", "B", "N", "B", "B", "N", "N", "N", "N", "N", "La", "Os", "Os", "La", "La", "Os", "Os", "Os", "Os", "La", "La", "Os", "Os", "Os", "Os", "La", "La", "Os", "Os", "Os", "Os", "La", "La", "Os", "Os", "Os", "Os", "La", "La"], "cartesian_positions_angstrom": [[2.716, 1.427, -15.128], [2.743, 6.763, -15.068], [2.723, 9.445, -15.092], [2.747, 4.048, -15.074], [5.312, 5.393, -14.107], [5.26, 0.018, -14.106], [1.528, 8.047, -13.064], [1.46, 2.805, -13.026], [4.139, 8.024, -13.093], [4.093, 2.796, -13.043], [2.684, 0.145, -12.212], [2.72, 5.415, -11.785], [5.019, 8.732, -10.567], [5.028, 2.452, -10.34], [1.287, 4.452, -8.316], [1.266, 8.031, -8.308], [3.837, 8.032, -8.299], [3.835, 4.446, -8.327], [3.829, 0.891, -8.307], [1.28, 0.897, -8.307], [5.112, 0.12, -8.256], [2.553, 0.23, -8.092], [2.55, 7.372, -8.077], [2.558, 3.769, -8.118], [0.008, 3.762, -8.088], [5.109, 7.346, -8.035], [2.552, 9.926, -7.076], [5.11, 9.921, -7.074], [2.552, 6.29, -7.042], [5.11, 6.275, -7.023], [0.003, 2.695, -6.998], [2.556, 2.701, -7.026], [1.268, 9.042, -7.072], [1.28, 5.394, -7.064], [3.839, 9.046, -7.068], [3.83, 5.395, -7.066], [3.835, 1.819, -7.048], [1.278, 1.817, -7.047], [3.828, 8.132, -5.747], [1.28, 8.131, -5.747], [3.828, 4.513, -5.74], [1.28, 0.897, -5.744], [3.835, 0.901, -5.746], [1.278, 4.509, -5.738], [5.111, 0.003, -5.76], [2.558, 0.01, -5.738], [2.554, 7.227, -5.733], [2.554, 3.611, -5.731], [5.109, 7.231, -5.728], [5.107, 3.611, -5.723], [2.556, 9.935, -4.478], [2.554, 6.322, -4.47], [5.109, 9.938, -4.48], [2.554, 2.703, -4.465], [5.111, 6.326, -4.471], [-0.0, 2.706, -4.461], [3.833, 5.419, -4.472], [3.834, 9.036, -4.472], [3.834, 1.802, -4.469], [1.275, 1.802, -4.47], [1.276, 9.038, -4.472], [1.277, 5.416, -4.473], [3.832, 4.517, -3.194], [3.832, 8.13, -3.194], [3.832, 0.903, -3.194], [1.278, 4.517, -3.194], [1.278, 8.13, -3.194], [1.278, 0.903, -3.194], [0.0, 7.227, -3.194], [0.0, 0.0, -3.194], [0.0, 3.613, -3.194], [2.555, 7.227, -3.194], [2.555, 0.0, -3.194], [2.555, 3.613, -3.194], [0.0, 6.323, -1.916], [0.0, 9.936, -1.916], [0.0, 2.71, -1.916], [2.555, 6.323, -1.916], [2.555, 9.936, -1.916], [2.555, 2.71, -1.916], [1.278, 9.033, -1.916], [1.278, 1.807, -1.916], [1.278, 5.42, -1.916], [3.832, 9.033, -1.916], [3.832, 1.807, -1.916], [3.832, 5.42, -1.916], [1.278, 8.13, -0.639], [1.278, 0.903, -0.639], [1.278, 4.517, -0.639], [3.832, 8.13, -0.639], [3.832, 0.903, -0.639], [3.832, 4.517, -0.639], [2.555, 0.0, -0.639], [2.555, 3.613, -0.639], [2.555, 7.227, -0.639], [5.11, 0.0, -0.639], [5.11, 3.613, -0.639], [5.11, 7.227, -0.639], [2.555, 9.936, 0.639], [2.555, 2.71, 0.639], [2.555, 6.323, 0.639], [0.0, 9.936, 0.639], [0.0, 2.71, 0.639], [0.0, 6.323, 0.639], [3.832, 1.807, 0.639], [3.832, 5.42, 0.639], [3.832, 9.033, 0.639], [1.278, 1.807, 0.639], [1.278, 5.42, 0.639], [1.278, 9.033, 0.639], [3.832, 0.903, 1.916], [3.832, 4.517, 1.916], [3.832, 8.13, 1.916], [1.278, 0.903, 1.916], [1.278, 4.517, 1.916], [1.278, 8.13, 1.916], [0.0, 3.613, 1.916], [0.0, 7.227, 1.916], [0.0, 0.0, 1.916], [2.555, 3.613, 1.916], [2.555, 7.227, 1.916], [2.555, 0.0, 1.916], [0.0, 2.71, 3.194], [0.0, 6.323, 3.194], [0.0, 9.936, 3.194], [2.555, 2.71, 3.194], [2.555, 6.323, 3.194], [2.555, 9.936, 3.194], [1.278, 5.42, 3.194], [1.278, 9.033, 3.194], [1.278, 1.807, 3.194], [3.832, 5.42, 3.194], [3.832, 9.033, 3.194], [3.832, 1.807, 3.194], [5.106, 7.237, 4.46], [2.557, 7.231, 4.464], [3.829, 8.137, 4.47], [2.555, 3.595, 4.477], [1.281, 4.511, 4.462], [1.28, 8.128, 4.454], [3.831, 4.507, 4.459], [5.111, 0.002, 4.486], [2.551, 0.004, 4.484], [5.112, 3.602, 4.475], [1.275, 0.906, 4.488], [3.832, 0.898, 4.475], [1.275, 5.425, 5.708], [3.838, 5.425, 5.702], [3.833, 9.049, 5.743], [1.274, 9.042, 5.722], [5.111, 6.327, 5.722], [2.556, 6.319, 5.73], [2.556, 2.703, 5.754], [1.274, 1.802, 5.787], [2.551, 9.932, 5.751], [5.11, 9.94, 5.759], [5.107, 2.71, 5.758], [3.834, 1.797, 5.769], [5.112, 7.231, 7.016], [2.551, 7.229, 7.02], [2.558, 3.649, 7.026], [1.276, 4.524, 7.005], [3.834, 4.533, 7.002], [1.278, 8.106, 7.002], [3.83, 8.085, 7.035], [5.109, 3.634, 7.041], [5.106, 0.018, 7.106], [2.564, 0.006, 7.102], [3.831, 0.894, 7.084], [1.286, 0.882, 7.103], [1.279, 9.17, 8.109], [3.835, 5.582, 8.047], [1.273, 5.563, 8.053], [3.831, 9.125, 8.148], [2.562, 2.753, 8.2], [1.297, 1.953, 8.288], [3.811, 1.934, 8.288], [0.01, 2.738, 8.249], [5.094, 9.854, 8.322], [2.57, 9.845, 8.319], [5.116, 6.255, 8.304], [2.545, 6.243, 8.321], [1.205, 7.871, 10.174], [2.693, 2.28, 10.252], [0.089, 2.646, 10.358], [3.864, 10.587, 10.76], [3.625, 5.291, 11.13], [1.327, 1.092, 12.125], [1.078, 3.982, 12.172], [1.127, 6.716, 12.479], [1.198, 9.459, 12.598], [3.751, 2.501, 13.286], [3.716, 7.941, 13.464], [5.024, 5.193, 14.35], [4.947, 10.649, 14.403], [2.462, 5.188, 14.372], [2.55, 10.649, 14.406], [1.17, 7.912, 15.539], [1.197, 2.497, 15.351], [3.725, 6.584, 16.454], [3.759, 1.255, 16.446], [3.733, 3.851, 16.417], [3.736, 9.235, 16.476], [1.167, 5.208, 17.504], [1.192, 10.658, 17.482], [2.472, 2.526, 18.548], [2.48, 7.93, 18.612], [5.034, 2.523, 18.554], [4.991, 7.931, 18.625], [3.727, 5.207, 19.52], [3.737, 10.662, 19.5]]}}, {"contact_face": "(100)", "contact_strains_percent": [-0.8, -6.4], "area_angstrom2": 55.4, "formula": "B90La16N90Os26", "electron_barrier_eV": 2.28, "hole_barrier_eV": 3.5, "interface_energy_J_per_m2": 2.92, "rough_electron_barriers_at_the_semiconductors_upper_and_lower_faces_from_the_field_in_its_middle_eV": [2.51, 2.05], "k_mesh": [4, 4, 1], "largest_force_eV_per_angstrom": 0.385, "relaxation_settled": false, "thickest_mixed_layer_angstrom": 0.0, "contact_atoms": 42, "contact_atoms_over_3.6_angstrom_from_the_semiconductors": 33, "structure_from_the_learned_potential": {"lattice_angstrom": [[0.0, 7.227, 0.0], [-7.665, 0.0, 0.0], [-2.285, -0.046, 35.891]], "species": ["Os", "Os", "Os", "Os", "La", "La", "Os", "Os", "Os", "Os", "La", "La", "La", "La", "N", "N", "N", "N", "N", "N", "B", "B", "B", "B", "B", "B", "N", "N", "N", "N", "N", "N", "B", "B", "B", "B", "B", "B", "N", "N", "N", "N", "N", "N", "B", "B", "B", "B", "B", "B", "N", "N", "N", "N", "N", "B", "B", "B", "N", "B", "B", "B", "N", "N", "N", "N", "N", "N", "B", "B", "B", "B", "B", "B", "N", "N", "N", "N", "N", "N", "B", "B", "B", "B", "B", "B", "N", "N", "N", "N", "N", "N", "B", "B", "B", "B", "B", "B", "N", "N", "N", "N", "N", "N", "B", "B", "B", "B", "B", "B", "N", "N", "N", "N", "N", "N", "B", "B", "B", "B", "B", "B", "N", "N", "N", "N", "N", "N", "B", "B", "B", "B", "B", "B", "N", "N", "N", "N", "N", "N", "B", "B", "B", "B", "B", "B", "B", "B", "B", "B", "B", "B", "N", "N", "N", "N", "N", "N", "B", "B", "B", "N", "N", "B", "N", "N", "B", "N", "B", "N", "B", "B", "N", "B", "N", "B", "B", "N", "B", "N", "N", "N", "B", "B", "B", "B", "N", "N", "B", "N", "N", "B", "N", "N", "Os", "Os", "La", "La", "Os", "Os", "Os", "Os", "La", "La", "Os", "Os", "Os", "Os", "La", "La", "Os", "Os", "Os", "Os", "La", "La", "Os", "Os", "Os", "Os", "La", "La"], "cartesian_positions_angstrom": [[-6.359, 6.583, -15.974], [-2.436, 2.944, -15.904], [-4.305, 4.713, -15.88], [-0.493, 1.204, -15.875], [-1.479, 5.696, -14.96], [-5.258, 1.986, -14.796], [-6.284, 5.01, -14.082], [-2.394, 1.124, -13.898], [-0.325, 3.065, -13.939], [-4.154, 6.409, -13.792], [-2.718, 3.678, -12.543], [0.019, 0.428, -12.422], [-6.378, 3.871, -11.584], [-4.042, 0.353, -11.51], [0.005, 6.183, -9.64], [-2.546, 2.633, -9.645], [-2.572, 6.197, -9.622], [-0.005, 2.647, -9.614], [-5.098, 6.177, -9.585], [-5.089, 2.644, -9.581], [-6.378, 1.844, -9.531], [-1.272, 1.966, -9.376], [-3.818, 1.955, -9.352], [-1.279, 5.55, -9.348], [-3.829, 5.513, -9.305], [-6.385, 5.539, -9.321], [-1.274, 0.855, -8.354], [-6.388, 0.842, -8.355], [-1.285, 4.463, -8.328], [-3.837, 0.844, -8.329], [-3.831, 4.442, -8.3], [-6.394, 4.452, -8.311], [-7.658, -0.018, -8.316], [-0.004, 3.565, -8.296], [-2.551, 3.579, -8.288], [-2.553, 7.199, -8.286], [-5.116, 3.554, -8.287], [-5.125, 7.196, -8.277], [-2.554, 2.67, -7.025], [-0.007, 6.303, -7.034], [-0.002, 2.669, -7.036], [-2.557, 6.294, -7.028], [-5.121, 2.671, -7.023], [-5.113, 6.302, -7.022], [-6.391, 1.776, -7.016], [-1.279, 5.408, -6.988], [-3.84, 1.788, -6.974], [-1.276, 1.785, -6.983], [-6.392, 5.41, -6.973], [-3.838, 5.408, -6.977], [-3.834, 0.878, -5.738], [-1.284, 0.882, -5.746], [-1.281, 4.496, -5.755], [-6.389, 0.887, -5.757], [-6.395, 4.496, -5.744], [-0.003, -0.008, -5.726], [-2.56, 3.598, -5.727], [-5.114, -0.015, -5.722], [-3.84, 4.497, -5.751], [-0.003, 3.592, -5.737], [-5.118, 3.594, -5.732], [-2.555, -0.016, -5.731], [-7.665, 6.311, -4.473], [-2.559, 6.314, -4.471], [-5.109, 2.699, -4.475], [-0.007, 2.701, -4.474], [-2.552, 2.697, -4.472], [-5.118, 6.31, -4.468], [-3.83, 1.798, -4.449], [-1.276, 1.794, -4.452], [-6.393, 5.406, -4.447], [-1.278, 5.411, -4.455], [-6.391, 1.8, -4.455], [-3.837, 5.41, -4.454], [-1.278, 4.517, -3.194], [-1.278, 0.903, -3.194], [-6.387, 4.517, -3.194], [-6.387, 0.903, -3.194], [-3.832, 4.517, -3.194], [-3.832, 0.903, -3.194], [0.0, 0.0, -3.194], [0.0, 3.613, -3.194], [-5.11, 0.0, -3.194], [-5.11, 3.613, -3.194], [-2.555, 0.0, -3.194], [-2.555, 3.613, -3.194], [0.0, 6.323, -1.916], [0.0, 2.71, -1.916], [-5.11, 6.323, -1.916], [-5.11, 2.71, -1.916], [-2.555, 6.323, -1.916], [-2.555, 2.71, -1.916], [-6.387, 1.807, -1.916], [-6.387, 5.42, -1.916], [-3.832, 1.807, -1.916], [-3.832, 5.42, -1.916], [-1.278, 1.807, -1.916], [-1.278, 5.42, -1.916], [-6.387, 0.903, -0.639], [-6.387, 4.517, -0.639], [-3.832, 0.903, -0.639], [-3.832, 4.517, -0.639], [-1.278, 0.903, -0.639], [-1.278, 4.517, -0.639], [-5.11, 3.613, -0.639], [-5.11, 7.227, -0.639], [-2.555, 3.613, -0.639], [-2.555, 7.227, -0.639], [0.0, 3.613, -0.639], [0.0, 7.227, -0.639], [-5.11, 2.71, 0.639], [-5.11, 6.323, 0.639], [-2.555, 2.71, 0.639], [-2.555, 6.323, 0.639], [-7.665, 2.71, 0.639], [-7.665, 6.323, 0.639], [-3.832, 5.42, 0.639], [-3.832, 1.807, 0.639], [-1.278, 5.42, 0.639], [-1.278, 1.807, 0.639], [-6.387, 5.42, 0.639], [-6.387, 1.807, 0.639], [-3.832, 4.517, 1.916], [-3.832, 0.903, 1.916], [-1.278, 4.517, 1.916], [-1.278, 0.903, 1.916], [-6.387, 4.517, 1.916], [-6.387, 0.903, 1.916], [-2.555, 0.0, 1.916], [-2.555, 3.613, 1.916], [0.0, 0.0, 1.916], [0.0, 3.613, 1.916], [-5.11, 0.0, 1.916], [-5.11, 3.613, 1.916], [-2.555, 6.323, 3.194], [-2.555, 2.71, 3.194], [0.0, 6.323, 3.194], [0.0, 2.71, 3.194], [-5.11, 6.323, 3.194], [-5.11, 2.71, 3.194], [-1.278, 1.807, 3.194], [-1.278, 5.42, 3.194], [-6.387, 1.807, 3.194], [-6.387, 5.42, 3.194], [-3.832, 1.807, 3.194], [-3.832, 5.42, 3.194], [-5.104, 3.615, 4.452], [-2.554, 3.61, 4.454], [0.001, -0.006, 4.455], [-7.666, 3.609, 4.458], [-2.558, -0.007, 4.46], [-5.116, -0.011, 4.464], [-3.831, 4.516, 4.47], [-3.838, 0.896, 4.475], [-1.28, 0.893, 4.468], [-6.386, 4.511, 4.469], [-6.39, 0.902, 4.474], [-1.277, 4.513, 4.469], [-6.392, 1.808, 5.712], [-3.829, 1.8, 5.715], [-1.274, 5.422, 5.702], [-2.555, 2.695, 5.738], [-5.111, 2.696, 5.744], [-6.388, 5.408, 5.722], [0.008, 6.31, 5.748], [-5.11, 6.306, 5.754], [-1.278, 1.785, 5.73], [-0.004, 2.696, 5.75], [-3.829, 5.401, 5.746], [-2.559, 6.306, 5.759], [-5.102, 3.628, 6.988], [-2.558, 3.592, 7.017], [-1.275, 0.851, 7.019], [-0.0, -0.015, 7.026], [-6.387, 4.471, 7.034], [-2.55, -0.013, 7.025], [-5.105, -0.02, 7.034], [-3.828, 4.483, 7.042], [-0.006, 3.588, 7.045], [-6.387, 0.878, 7.049], [-1.277, 4.483, 7.045], [-3.835, 0.874, 7.076], [-1.253, 5.579, 8.056], [-6.423, 1.994, 8.07], [-3.826, 1.976, 8.09], [-6.355, 5.485, 8.193], [-2.559, 2.643, 8.267], [-5.11, 6.295, 8.281], [-1.285, 1.769, 8.3], [-0.025, 2.642, 8.306], [-7.65, 6.242, 8.309], [-3.87, 5.423, 8.353], [-5.12, 2.661, 8.356], [-2.521, 6.252, 8.366], [-1.754, 0.224, 9.997], [-5.078, 4.13, 10.021], [-5.897, 0.138, 10.402], [-1.913, 3.714, 10.386], [-2.857, 1.182, 11.837], [-6.591, 4.811, 11.856], [-4.616, 2.807, 11.965], [-0.733, 6.406, 11.97], [-3.735, 5.68, 12.71], [0.088, 2.063, 12.773], [-4.78, 1.077, 13.925], [-0.949, 4.697, 13.909], [-6.563, 6.557, 13.885], [-2.765, 2.972, 13.888], [-1.833, 0.242, 14.875], [-5.665, 3.843, 14.888], [-4.679, 6.501, 15.891], [-0.841, 2.878, 15.885], [-6.633, 1.144, 15.9], [-2.799, 4.771, 15.884], [-3.751, 2.016, 16.922], [0.094, 5.621, 16.899], [-4.696, 4.753, 17.94], [-0.839, 1.141, 17.94], [-6.603, 2.904, 18.0], [-2.76, 6.514, 17.941], [-1.817, 3.798, 18.876], [-5.688, 0.173, 18.923]]}, "structure_relaxed_in_r2scan": {"lattice_angstrom": [[0.0, 7.227, 0.0], [-7.665, 0.0, 0.0], [-2.629, -0.089, 36.154]], "species": ["Os", "Os", "Os", "Os", "La", "La", "Os", "Os", "Os", "Os", "La", "La", "La", "La", "N", "N", "N", "N", "N", "N", "B", "B", "B", "B", "B", "B", "N", "N", "N", "N", "N", "N", "B", "B", "B", "B", "B", "B", "N", "N", "N", "N", "N", "N", "B", "B", "B", "B", "B", "B", "N", "N", "N", "N", "N", "B", "B", "B", "N", "B", "B", "B", "N", "N", "N", "N", "N", "N", "B", "B", "B", "B", "B", "B", "N", "N", "N", "N", "N", "N", "B", "B", "B", "B", "B", "B", "N", "N", "N", "N", "N", "N", "B", "B", "B", "B", "B", "B", "N", "N", "N", "N", "N", "N", "B", "B", "B", "B", "B", "B", "N", "N", "N", "N", "N", "N", "B", "B", "B", "B", "B", "B", "N", "N", "N", "N", "N", "N", "B", "B", "B", "B", "B", "B", "N", "N", "N", "N", "N", "N", "B", "B", "B", "B", "B", "B", "B", "B", "B", "B", "B", "B", "N", "N", "N", "N", "N", "N", "B", "B", "B", "N", "N", "B", "N", "N", "B", "N", "B", "N", "B", "B", "N", "B", "N", "B", "B", "N", "B", "N", "N", "N", "B", "B", "B", "B", "N", "N", "B", "N", "N", "B", "N", "N", "Os", "Os", "La", "La", "Os", "Os", "Os", "Os", "La", "La", "Os", "Os", "Os", "Os", "La", "La", "Os", "Os", "Os", "Os", "La", "La", "Os", "Os", "Os", "Os", "La", "La"], "cartesian_positions_angstrom": [[-6.267, 6.828, -15.937], [-2.337, 3.136, -15.923], [-4.138, 4.9, -15.956], [-0.394, 1.378, -15.928], [-1.39, 5.868, -15.003], [-5.172, 2.249, -14.878], [-6.27, 5.032, -14.042], [-2.431, 1.295, -13.97], [-0.3, 3.199, -13.971], [-4.204, 6.615, -14.0], [-2.633, 3.769, -12.366], [0.096, 0.565, -12.525], [-6.291, 4.08, -11.448], [-4.085, 0.318, -11.486], [-0.017, 6.27, -9.616], [-2.531, 2.685, -9.606], [-2.572, 6.268, -9.599], [0.003, 2.69, -9.597], [-5.125, 6.242, -9.545], [-5.093, 2.682, -9.555], [-6.367, 1.856, -9.608], [-1.261, 2.022, -9.362], [-3.822, 1.975, -9.403], [-1.289, 5.61, -9.372], [-3.848, 5.491, -9.461], [-6.406, 5.594, -9.328], [-1.277, 0.902, -8.34], [-6.394, 0.892, -8.338], [-1.284, 4.517, -8.312], [-3.834, 0.892, -8.302], [-3.834, 4.495, -8.298], [-6.398, 4.499, -8.274], [-7.659, 0.019, -8.349], [-0.004, 3.615, -8.328], [-2.56, 3.631, -8.33], [-2.559, 7.233, -8.343], [-5.109, 3.604, -8.322], [-5.129, 7.23, -8.325], [-2.556, 2.713, -7.024], [-0.002, 6.334, -7.028], [-0.008, 2.712, -7.026], [-2.554, 6.334, -7.026], [-5.117, 2.709, -7.018], [-5.11, 6.329, -7.017], [-6.395, 1.802, -7.039], [-1.275, 5.433, -7.003], [-3.839, 1.811, -7.006], [-1.279, 1.815, -7.011], [-6.391, 5.43, -6.992], [-3.834, 5.422, -7.01], [-3.836, 0.901, -5.744], [-1.274, 0.904, -5.75], [-1.28, 4.511, -5.744], [-6.392, 0.899, -5.753], [-6.39, 4.515, -5.738], [0.001, -0.001, -5.753], [-2.559, 3.614, -5.748], [-5.115, -0.002, -5.742], [-3.835, 4.512, -5.738], [0.001, 3.613, -5.75], [-5.114, 3.608, -5.74], [-2.555, 0.003, -5.744], [-7.671, 6.326, -4.472], [-2.555, 6.322, -4.47], [-5.114, 2.707, -4.465], [0.001, 2.713, -4.474], [-2.553, 2.713, -4.472], [-5.109, 6.326, -4.465], [-3.833, 1.809, -4.465], [-1.277, 1.809, -4.466], [-6.389, 5.426, -4.464], [-1.279, 5.42, -4.467], [-6.39, 1.802, -4.473], [-3.835, 5.423, -4.464], [-1.278, 4.517, -3.194], [-1.278, 0.903, -3.194], [-6.387, 4.517, -3.194], [-6.387, 0.903, -3.194], [-3.832, 4.517, -3.194], [-3.832, 0.903, -3.194], [0.0, 0.0, -3.194], [0.0, 3.613, -3.194], [-5.11, 0.0, -3.194], [-5.11, 3.613, -3.194], [-2.555, 0.0, -3.194], [-2.555, 3.613, -3.194], [0.0, 6.323, -1.916], [0.0, 2.71, -1.916], [-5.11, 6.323, -1.916], [-5.11, 2.71, -1.916], [-2.555, 6.323, -1.916], [-2.555, 2.71, -1.916], [-6.387, 1.807, -1.916], [-6.387, 5.42, -1.916], [-3.832, 1.807, -1.916], [-3.832, 5.42, -1.916], [-1.278, 1.807, -1.916], [-1.278, 5.42, -1.916], [-6.387, 0.903, -0.639], [-6.387, 4.517, -0.639], [-3.832, 0.903, -0.639], [-3.832, 4.517, -0.639], [-1.278, 0.903, -0.639], [-1.278, 4.517, -0.639], [-5.11, 3.613, -0.639], [-5.11, 7.227, -0.639], [-2.555, 3.613, -0.639], [-2.555, 7.227, -0.639], [0.0, 3.613, -0.639], [0.0, 7.227, -0.639], [-5.11, 2.71, 0.639], [-5.11, 6.323, 0.639], [-2.555, 2.71, 0.639], [-2.555, 6.323, 0.639], [-7.665, 2.71, 0.639], [-7.665, 6.323, 0.639], [-3.832, 5.42, 0.639], [-3.832, 1.807, 0.639], [-1.278, 5.42, 0.639], [-1.278, 1.807, 0.639], [-6.387, 5.42, 0.639], [-6.387, 1.807, 0.639], [-3.832, 4.517, 1.916], [-3.832, 0.903, 1.916], [-1.278, 4.517, 1.916], [-1.278, 0.903, 1.916], [-6.387, 4.517, 1.916], [-6.387, 0.903, 1.916], [-2.555, 0.0, 1.916], [-2.555, 3.613, 1.916], [0.0, 0.0, 1.916], [0.0, 3.613, 1.916], [-5.11, 0.0, 1.916], [-5.11, 3.613, 1.916], [-2.555, 6.323, 3.194], [-2.555, 2.71, 3.194], [0.0, 6.323, 3.194], [0.0, 2.71, 3.194], [-5.11, 6.323, 3.194], [-5.11, 2.71, 3.194], [-1.278, 1.807, 3.194], [-1.278, 5.42, 3.194], [-6.387, 1.807, 3.194], [-6.387, 5.42, 3.194], [-3.832, 1.807, 3.194], [-3.832, 5.42, 3.194], [-5.113, 3.617, 4.463], [-2.563, 3.612, 4.474], [-0.01, -0.003, 4.473], [-7.67, 3.607, 4.476], [-2.554, 0.001, 4.474], [-5.114, -0.003, 4.477], [-3.84, 4.52, 4.468], [-3.835, 0.899, 4.471], [-1.281, 0.905, 4.468], [-6.393, 4.514, 4.467], [-6.395, 0.899, 4.472], [-1.28, 4.516, 4.473], [-6.399, 1.817, 5.727], [-3.832, 1.816, 5.727], [-1.288, 5.431, 5.73], [-2.554, 2.71, 5.744], [-5.115, 2.711, 5.734], [-6.401, 5.423, 5.747], [-0.011, 6.325, 5.743], [-5.124, 6.333, 5.751], [-1.282, 1.794, 5.761], [-0.012, 2.707, 5.747], [-3.847, 5.426, 5.755], [-2.571, 6.323, 5.75], [-5.114, 3.653, 7.006], [-2.577, 3.625, 7.045], [-1.292, 0.865, 7.021], [-0.015, -0.005, 7.065], [-6.402, 4.498, 7.011], [-2.565, 0.003, 7.048], [-5.122, -0.01, 7.076], [-3.841, 4.53, 7.028], [-0.015, 3.607, 7.07], [-6.4, 0.901, 7.062], [-1.288, 4.511, 7.054], [-3.852, 0.899, 7.065], [-1.263, 5.631, 8.061], [-6.44, 2.052, 8.053], [-3.844, 1.997, 8.111], [-6.378, 5.442, 8.262], [-2.581, 2.675, 8.258], [-5.124, 6.299, 8.307], [-1.308, 1.777, 8.327], [-0.04, 2.661, 8.319], [-7.661, 6.273, 8.314], [-3.875, 5.445, 8.358], [-5.135, 2.719, 8.314], [-2.543, 6.286, 8.354], [-1.933, 0.362, 10.04], [-5.183, 4.344, 9.918], [-6.063, 0.173, 10.44], [-2.059, 3.758, 10.446], [-3.118, 1.362, 11.846], [-6.78, 4.936, 11.919], [-4.986, 2.986, 11.886], [-0.98, 6.44, 11.971], [-3.935, 5.809, 12.752], [-0.173, 2.133, 12.832], [-4.989, 1.22, 13.921], [-1.208, 4.765, 13.945], [-6.81, 6.772, 13.959], [-3.042, 3.119, 13.928], [-2.089, 0.378, 14.97], [-5.911, 3.991, 14.972], [-4.912, 6.64, 15.978], [-1.071, 3.036, 15.991], [-6.928, 1.291, 15.996], [-3.079, 4.943, 15.985], [-4.002, 2.18, 17.054], [-0.16, 5.782, 17.051], [-4.938, 4.935, 18.119], [-1.1, 1.278, 18.116], [-6.898, 3.068, 18.146], [-3.028, 6.65, 18.129], [-2.075, 3.971, 19.074], [-5.921, 0.361, 19.079]]}}], "notes_on_the_results": {"notes": ["the relaxation of cells 1 and 2 stopped before it had settled, so those values aren't a fully relaxed interface's"]}, "run_times": ["structure search with the learned potential PET-MAD, 3 runs (140 to 222 atoms): 853 to 1,796 s each on 16 vCPUs (AMD EPYC).", "r²SCAN relaxation in our DFT code, 2 runs (211 to 222 atoms): 822 to 1,375 s each on 16 vCPUs (AMD EPYC, Intel Xeon).", "r²SCAN single point in our DFT code (211 atoms): 1,046 s on 16 vCPUs (Intel Xeon).", "r²SCAN single point in our DFT code (222 atoms): 220 s on 16 vCPUs (Intel Xeon)."]}